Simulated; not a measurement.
{"formula": "ZnS2", "space_group": "Pa-3", "property": "relaxed structure and ground state", "method": {"name": "BLYP", "program": "dft", "in_general": "The crystal is relaxed with density functional theory in a plane-wave PAW code, using BLYP, a GGA functional, with spin. DFT starts from a learned potential's guess (PET-MAD or PET-OMat) where that lies near the starting structure, and from the starting structure too where the guess goes far. A few collinear magnetic orders are tried wherever a moment survives, and the relaxation keeps the starting symmetry unless such an order lowers it. All this is at 0 K, for perfectly ordered crystals, without zero-point energy, spin–orbit coupling, a Hubbard U or long-range dispersion forces."}, "values": {"volume_Å3_per_atom": 19.35, "density_g_per_cm3": 3.7, "formation_energy_eV_per_atom": -0.335, "band_gap_eV": 1.29, "least_direct_gap_eV": 1.53, "magnetic_order": "none"}, "structure": {"cell": {"a": 6.147}, "sites": [["Zn", "4a", 0, 0, 0], ["S", "8c", 0.4006, 0.4006, 0.4006]], "relaxed_in": "BLYP", "starting_structure": "a calculated one from the Materials Project", "before_relaxation": {"space_group": "Pa-3", "cell": {"a": 5.945}, "sites": [["Zn", "4a", 0, 0, 0], ["S", "8c", 0.3998, 0.3998, 0.3998]]}}, "notes_on_the_results": {"notes": ["Relaxed ZnS₂: space group Pa-3, 12 atoms in the primitive cell, 19.35 Å³ per atom, 3.70 g/cm³", "Neighbours: Zn has 6 S at 2.61 Å [ZnS₆ octahedron, angles 87 to 93°]. S has 1 S at 2.12 Å and 3 Zn at 2.61 Å.", "Formation energy: −0.335 eV per atom, from hcp Zn (space group P6_3/mmc) and orthorhombic S₈ (space group Fddd).", "Magnetism: no moments survive from a start with parallel spins.", "Band gap (BLYP): 1.29 eV, indirect, from Γ to a point near k = (0.2, 0.2, 0.2). The least direct gap is 1.53 eV, at a point near k = (0.2, 0, 0). Here k is in the reciprocal axes of the conventional cell."]}, "run_times": {"this_calculation": ["BLYP single point, 2 runs (12 atoms): 4 s (54 k-points, spin-polarised) and 5 s (250 k-points) on 4 vCPUs (AMD EPYC).", "BLYP relaxation (12 atoms, 54 k-points, 6 steps): 5 s on 4 vCPUs (AMD EPYC).", "BLYP single point with band energies, 2 runs (12 atoms, 54 k-points): 4 s (bands at 16 k-points) and 5 s (bands at 32 k-points) on 4 vCPUs (AMD EPYC).", "Together these used 92 vCPU-seconds."]}}